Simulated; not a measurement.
{"formula": "CsBrF", "space_group": "I4/mmm", "property": "surface energy and band edges", "of": {"face": "(1 1 0)", "termination": "CsBrF, with CsBrF at 3.00 Å beneath it as cut"}, "method": {"name": "r²SCAN+rVV10 on a slab, with HSE06 for the band edges that are marked so", "program": "dft", "known_error": "In our tests on ten faces, ionisation energies were on average 0.4 eV off in HSE06 and 0.8 in r²SCAN, and up to 1.1 and 1.7 too low (MgO), and seven faces' affinities 0.3 and 0.4 eV off on average, and up to 0.9 and 1.2; the surface energy is untested."}, "notes": ["The cut breaks 6.7 Cs–Br (3.71 Å) and 6.7 Cs–F (3.01 Å) bonds per nm², for the two new faces together.", "The slab is bare and stoichiometric. A learned potential (PET-OMat) chose its cut and starting positions, from which r²SCAN+rVV10 relaxed it, with its middle held. A reconstruction may have been missed.", "The remaining notes are on the crystal's structure and ground state.", "The gap of a halide in r²SCAN+rVV10 is typically 25 to 35% too narrow, by our tests."], "structure": {"cell": {"a": 4.238, "c": 19.89}, "sites": [["Cs", "4e", 0, 0, 0.1697], ["Br", "4e", 0, 0, 0.44], ["F", "4e", 0, 0, 0.3158]], "relaxed_in": "r²SCAN+rVV10", "starting_structure": "a calculated one from the Materials Project", "slab": {"atoms": 42, "thickness_A": 21.0, "surface_cell": {"a": 5.99, "b": 10.39, "gamma": 106.8}}}, "values": {"surface_energy_J_per_m2": 0.18, "ionisation_energy_eV": 5.98, "electron_affinity_eV": 3.11, "ionisation_energy_hse06_eV": 6.59, "electron_affinity_hse06_eV": 2.74, "gap_at_face_eV": 2.86, "tensile_surface_stress_averaged_over_directions_N_per_m": 0.3, "outer_atoms_move_out_from_slab_middle_A": {"Cs": 0.01, "F": -0.09, "Br": 0.05}}, "ground_state": {"method": "r²SCAN+rVV10", "program": "dft", "energy_above_hull_meV_per_atom": 0, "magnetic_order": "none"}, "run_times": {"this_property": ["The learned potential PET-OMat, first guess at the structure, which DFT may not use (6 atoms): 7 s on 4 vCPUs (AMD EPYC).", "The learned potential PET-OMat, screening and relaxations of candidate slabs, 3 runs (at most 128 atoms): from 24 s (1 face) to 3.7 min (12 faces) on 16 vCPUs (AMD EPYC), summing to 4.8 min.", "r²SCAN+rVV10 relaxation in a fixed cell, 5 runs (cell with vacuum): from 9 s (18 atoms, 16 k-points, 2 steps) to 40 s (36 atoms, 8 k-points, 5 steps) on 16 vCPUs (AMD EPYC), summing to 1.8 min.", "r²SCAN+rVV10 relaxation in a fixed cell (12 atoms, 16 k-points, cell with vacuum, 4 steps): 21 s on 4 vCPUs (AMD EPYC).", "r²SCAN+rVV10 single point, 8 runs: from 7 s (6 atoms, 75 k-points) to 44 s (30 atoms, 8 k-points, cell with vacuum) on 4 vCPUs (AMD EPYC), summing to 2.2 min.", "r²SCAN+rVV10 single point, 4 runs (cell with vacuum): from 10 s (30 atoms, 9 k-points) to 20 s (36 atoms, 10 k-points) on 16 vCPUs (AMD EPYC), summing to 58 s.", "r²SCAN+rVV10 single point with band energies, 3 runs (cell with vacuum): from 13 s (18 atoms, 25 k-points, bands at 23 k-points) to 40 s (36 atoms, 10 k-points, bands at 24 k-points) on 16 vCPUs (AMD EPYC), summing to 84 s.", "r²SCAN+rVV10 single point with band energies, 2 runs (6 atoms, bands at 1 k-point): 5 s (75 k-points) and 6 s (64 k-points) on 4 vCPUs (AMD EPYC).", "HSE06 single point with band energies (6 atoms, 64 k-points, bands at 2 k-points): 11 s on 16 vCPUs (AMD EPYC).", "HSE06 single point, 3 runs (9 k-points, cell with vacuum): from 9 s (12 atoms) to 49 s (30 atoms) on 16 vCPUs (AMD EPYC), summing to 96 s.", "Together these used 3.0 vCPU-hours.", "These runs were for 3 cuts of its faces together."]}}